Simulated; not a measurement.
{"reaction": "La(NiPr2)3 → LaH(NiPr2)2 + iPrN=CMe2", "what": "β-Hydride elimination from NiPr2 in tris(diisopropylamido)lanthanum, in the gas", "ligands": {"NiPr2": "diisopropylamido"}, "about": "Each species is calculated as one uncharged molecule in vacuum, in its lowest form found, whatever its form in a real solid, liquid or vapour. Molecules are chosen to fill series, and some have never been made.", "series": ["β-Hydride elimination from NiPr2 in M(NiPr2)3, in the gas", "β-Hydride elimination from X in LaX3, in the gas"], "method": {"program": "The DFT code, in Gaussian basis sets, with all electrons and scalar relativity (X2C).", "structures": "Shapes, conformers and spins were searched with the learned potential OrbMol-v2. The lowest few of each spin were then relaxed in PBE0-D3(BJ), which also gave the harmonic vibrations. That used x2c-TZVPPall on C and H, and the energies' basis on other atoms.", "energies": "Single points on those structures, each with a search for lower electronic states, in x2c-TZVPPall (quadruple zeta from K on) with added diffuse functions, and with no counterpoise correction. Open shells are unrestricted, and so is a singlet where that lowers it. Each species has the spin that is lowest in ωB97M-V, which is the main method. ωB97M(2) is a double hybrid.", "thermal_terms": "An ideal gas at 1 bar, of rigid rotors with PBE0-D3(BJ)'s unscaled harmonic vibrations. The entropy of modes under about 100 cm⁻¹ is damped by Grimme's formula. Only one conformer counts, so entropies and free energies of floppy molecules are rough. All the methods share these terms, and the spin–orbit shift.", "charges_and_bond_orders": "Intrinsic charges and spin populations come from the DFT code's own form of intrinsic atomic orbitals, and bond orders are Wiberg–Mayer indices in similar orbitals.", "spin_orbit_coupling": "Its shift is that of self-consistent two-component PBE0, in a triple-zeta basis with spin–orbit core potentials on heavy atoms. A light degenerate radical has its first-order lowering instead, and a free F, Cl or Br atom has its hydride's shift plus that lowering (an atom's from the DFT code's built-in PBE atom)."}, "check_against_measurements": "This kind of step is unchecked, as the check had no such case. On 16 measured enthalpies of reductive elimination (of H2, CH4, SiH4 or a halogen, mostly from groups 13 and 14), ωB97M-V is off by a mean of 11 kJ/mol (3.7%), and passes the marks that were set beforehand.", "check_of_the_search": "Of 139 random reactions that were searched again, with 2.5 times the effort and other random starts, 0 of 263 species and 2 of 32 saddles came out over 4 kJ/mol lower. The largest fall in a barrier was 41 kJ/mol (13%). The reaction enthalpies moved by a mean of 0.1 kJ/mol (0.04%). That leaves out 1 whose repeat hadn't ended.", "products_less_reactants": {"enthalpy_at_298_K_kJ_per_mol": {"ωB97M-V": 182.9, "PBE0-D3(BJ)": 184.5, "r²SCAN-D4": 180.3, "ωB97M(2)": 182.4}, "agreement": "The 4 values agree on its sign. They span 4 kJ/mol, or 2% of ωB97M-V's.", "its_parts_kJ_per_mol": {"ωB97M-V electronic energy": 200.3, "spin–orbit shift": -0.1, "PBE0-D3(BJ) zero-point energy": -17.8, "heating to 298 K": 0.4}, "PBE0-D3(BJ)_entropy_at_298_K_J_per_mol_K": 209, "ωB97M-V_Gibbs_energy_at_1_bar_kJ_per_mol": {"298 K": 121, "500 K": 75, "700 K": 28}, "D3(BJ)_dispersion's_part_of_PBE0's_value_kJ_per_mol": 36.6}, "barrier": {"path": "One step, in the reactant's spin, in which a hydrogen moves from the ligand's β carbon to the centre, through a four-membered ring. No other mechanism was searched, and one may be faster.", "search": "It's the lowest found in 48 tries with the learned potential OrbMol-v2, refined in PBE0-D3(BJ). It was followed downhill to both sides in PBE0-D3(BJ) too.", "check_against_measurements": "This reaction counts as unchecked, as the check had too few cases like it. A check on 9 measured activation energies (of β-hydride elimination from alkyls of B, Al and Ga, and of the decay of SiH4, Si2H6 and GeH4) missed its marks, as only 5 gave a saddle in PBE0. With ωB97M-V added for such saddles, 9 of the same cases give one, and ωB97M-V is off by a mean of 10 kJ/mol (6.3%), and most on Si2H6, whose saddle lies under its products. Its changes between like molecules are 83% off, and too few are clear for a verdict.", "notes": ["In enthalpy the saddle lies below the separate products, so parting those takes more than this barrier."], "from_the_separate_reactants_to_the_saddle_without_tunnelling": {"enthalpy_at_298_K_kJ_per_mol": {"ωB97M-V": 86.7, "PBE0-D3(BJ)": 93.0, "r²SCAN-D4": 86.6, "ωB97M(2)": 88.9}, "agreement": "The 4 values agree on its sign. They span 6 kJ/mol, or 7% of ωB97M-V's.", "its_parts_kJ_per_mol": {"ωB97M-V electronic energy": 100.4, "spin–orbit shift": 0.1, "PBE0-D3(BJ) zero-point energy": -12.3, "heating to 298 K": -1.5}, "PBE0-D3(BJ)_entropy_at_298_K_J_per_mol_K": -13, "ωB97M-V_Gibbs_energy_at_1_bar_kJ_per_mol": {"298 K": 91, "500 K": 91, "700 K": 91}, "D3(BJ)_dispersion's_part_of_PBE0's_value_kJ_per_mol": -1.8}, "saddle_in_PBE0-D3(BJ)": {"imaginary_wavenumber_cm⁻¹": 234, "breaking": [{"bond": "C–H", "length_Å": 2.153, "order": 0.13}, {"bond": "La–N", "length_Å": 2.576, "order": 0.4}], "forming": [{"bond": "La–H", "length_Å": 2.225, "order": 0.61}], "moving_hydrogen's_intrinsic_charge_e": -0.35, "centre's_intrinsic_charge_e": 0.96, "atoms_Å": "La 0.000 0.000 0.000; C -0.267 4.421 0.116; C 0.414 3.267 -0.617; C -0.512 2.739 -1.701; N 0.797 2.178 0.252; C 1.723 2.528 1.308; C 2.106 1.268 2.072; C 2.995 3.214 0.815; H 0.386 4.864 0.870; H -0.553 5.213 -0.580; H -1.169 4.066 0.623; H 1.292 3.686 -1.136; H -0.044 1.923 -2.262; H -0.778 3.519 -2.416; H -1.455 2.379 -1.267; H 1.251 3.211 2.037; H 1.240 0.735 2.478; H 2.663 0.576 1.429; H 2.753 1.500 2.919; H 3.681 3.396 1.645; H 3.502 2.581 0.080; H 2.787 4.176 0.343; C -2.063 -2.218 2.943; C -1.878 -1.735 1.536; C -1.610 -2.816 0.528; N -2.259 -0.576 1.097; C -2.810 0.410 2.025; C -3.729 1.333 1.245; C -1.715 1.201 2.732; H -1.369 -3.029 3.152; H -3.083 -2.607 3.052; H -1.917 -1.437 3.683; H 0.249 -1.437 1.681; H -2.563 -3.318 0.320; H -0.903 -3.548 0.912; H -1.239 -2.440 -0.429; H -3.411 -0.104 2.784; H -4.202 2.059 1.909; H -4.507 0.766 0.735; H -3.165 1.887 0.490; H -1.142 1.811 2.023; H -1.018 0.543 3.255; H -2.151 1.885 3.462; C -0.190 -0.689 -4.477; C -0.624 -1.234 -3.117; C -1.958 -0.609 -2.729; N 0.337 -1.006 -2.063; C 1.661 -1.538 -2.294; C 2.568 -1.151 -1.130; C 1.691 -3.054 -2.475; H 0.719 -1.173 -4.838; H 0.005 0.385 -4.407; H -0.969 -0.851 -5.226; H -0.808 -2.315 -3.249; H -1.876 0.481 -2.686; H -2.318 -0.968 -1.760; H -2.730 -0.845 -3.463; H 2.115 -1.092 -3.195; H 2.236 -1.613 -0.186; H 3.588 -1.503 -1.288; H 2.628 -0.061 -1.011; H 2.711 -3.410 -2.637; H 1.093 -3.367 -3.332; H 1.289 -3.546 -1.585"}}, "rates": {"method": "Transition-state theory for this one path, with no tunnelling or recrossing. It's capped where the step or its reverse would outrun the collisions of hard spheres 5 Å across. It's the forward rate alone, in the high-pressure limit, so a small molecule at a reactor's pressure can be far slower, and a surface far faster. The rates aren't checked against measurements, and an error of 10 kJ/mol changes one 8-fold at 300 °C. The methods share their entropies, whose error can be tenfold too, and isn't in the spread.", "200 °C": {"log10_of_the_rate_per_s": {"ωB97M-V": 0.7, "PBE0-D3(BJ)": 0.5, "r²SCAN-D4": 1.0, "ωB97M(2)": 0.8}, "spread_across_methods_in_powers_of_ten": 0.5, "in_ωB97M-V": {"set_by": "the products' parting", "ΔH_kJ_per_mol": 182, "log10_of_the_prefactor_of_exp(−ΔH/RT)_per_s": 20.8}}, "300 °C": {"log10_of_the_rate_per_s": {"ωB97M-V": 4.3, "PBE0-D3(BJ)": 4.2, "r²SCAN-D4": 4.6, "ωB97M(2)": 4.4}, "spread_across_methods_in_powers_of_ten": 0.4, "in_ωB97M-V": {"set_by": "the products' parting", "ΔH_kJ_per_mol": 181, "log10_of_the_prefactor_of_exp(−ΔH/RT)_per_s": 20.9}}, "400 °C": {"log10_of_the_rate_per_s": {"ωB97M-V": 6.0, "PBE0-D3(BJ)": 5.6, "r²SCAN-D4": 6.1, "ωB97M(2)": 5.9}, "spread_across_methods_in_powers_of_ten": 0.5, "in_ωB97M-V": {"set_by": "the saddle", "ΔH_kJ_per_mol": 87, "log10_of_the_prefactor_of_exp(−ΔH/RT)_per_s": 12.8}}}, "species": [{"species": "La(NiPr2)3", "name": "tris(diisopropylamido)lanthanum", "formula": "C18H42LaN3", "spin": "singlet", "starts_relaxed": {"by the learned potential": 48, "by DFT, until clearly higher": 1}, "in_PBE0-D3(BJ)": {"bonds_to_the_centre": [{"ligand": "NiPr2", "count": 3, "distances_Å": {"La–N": 2.326}, "bond_order": 0.83, "relaxed_force_constant_N_per_m": 155, "ligand's_intrinsic_charge_e": -0.36}], "angles_degrees": {"N–La–N": [120]}, "centre's_charge_e": {"intrinsic": 1.09, "Bader": 2.05}, "dipole_moment_D": 0.03, "highest_filled_level_eV": -5.06, "orbital_gap_eV": 4.6, "zero_point_energy_kJ_per_mol": 1518.5, "entropy_at_298_K_J_per_mol_K": 812, "strongest_harmonic_infrared_bands_[cm⁻¹,km/mol]": [[1204, 225], [2920, 284], [2987, 186], [3035, 178], [3120, 391]], "atoms_Å": "La 0.000 0.000 0.000; C 0.433 4.394 -0.194; C 0.985 3.079 -0.740; C 0.086 2.582 -1.867; N 1.089 2.039 0.253; C 1.896 2.328 1.414; C 1.919 1.090 2.303; C 3.328 2.736 1.080; H 1.079 4.810 0.580; H 0.342 5.141 -0.987; H -0.556 4.232 0.245; H 1.966 3.302 -1.195; H 0.456 1.648 -2.308; H 0.015 3.309 -2.677; H -0.939 2.426 -1.501; H 1.458 3.143 2.017; H 0.911 0.767 2.591; H 2.431 0.261 1.793; H 2.468 1.268 3.229; H 3.910 2.901 1.990; H 3.816 1.950 0.495; H 3.360 3.656 0.495; C -2.577 -2.981 1.776; C -1.359 -2.139 2.150; C -0.095 -2.794 1.603; N -1.419 -0.780 1.668; C -2.411 0.070 2.283; C -2.519 1.357 1.474; C -2.117 0.406 3.744; H -2.510 -3.987 2.200; H -2.655 -3.072 0.689; H -3.501 -2.531 2.142; H -1.274 -2.161 3.250; H 0.006 -3.826 1.942; H 0.801 -2.257 1.939; H -0.105 -2.827 0.505; H -3.406 -0.405 2.254; H -3.263 2.038 1.891; H -2.822 1.146 0.441; H -1.567 1.907 1.466; H -1.180 0.965 3.823; H -2.020 -0.497 4.349; H -2.915 1.012 4.181; C -0.651 -1.299 -4.195; C -0.753 -1.723 -2.732; C -2.047 -1.178 -2.139; N 0.348 -1.268 -1.918; C 1.672 -1.643 -2.348; C 2.679 -1.081 -1.352; C 1.870 -3.152 -2.473; H 0.233 -1.721 -4.677; H -0.584 -0.209 -4.266; H -1.526 -1.630 -4.760; H -0.837 -2.825 -2.718; H -2.068 -0.081 -2.209; H -2.181 -1.476 -1.092; H -2.922 -1.539 -2.681; H 1.918 -1.200 -3.330; H 2.550 -1.552 -0.367; H 3.706 -1.286 -1.657; H 2.590 0.007 -1.245; H 2.895 -3.390 -2.770; H 1.201 -3.585 -3.219; H 1.665 -3.638 -1.515"}}, {"species": "LaH(NiPr2)2", "name": "bis(diisopropylamido)hydridolanthanum", "formula": "C12H29LaN2", "spin": "singlet", "starts_relaxed": {"by the learned potential": 48, "by DFT, until clearly higher": 2}, "in_PBE0-D3(BJ)": {"bonds_to_the_centre": [{"ligand": "H", "count": 1, "distances_Å": {"La–H": 2.167}, "bond_order": 0.81, "relaxed_force_constant_N_per_m": 86, "ligand's_intrinsic_charge_e": -0.38}, {"ligand": "NiPr2", "count": 2, "distances_Å": {"La–N": 2.275}, "bond_order": 1.0, "relaxed_force_constant_N_per_m": 170, "ligand's_intrinsic_charge_e": -0.31}], "angles_degrees": {"H–La–N": [111, 119], "N–La–N": [116]}, "centre's_charge_e": {"intrinsic": 0.99, "Bader": 1.97}, "dipole_moment_D": 3.23, "highest_filled_level_eV": -5.45, "orbital_gap_eV": 4.44, "zero_point_energy_kJ_per_mol": 1026.1, "entropy_at_298_K_J_per_mol_K": 635, "strongest_harmonic_infrared_bands_[cm⁻¹,km/mol]": [[260, 132], [488, 164], [1204, 372], [1239, 448], [3122, 228]], "atoms_Å": "La 0.000 0.000 0.000; H 0.831 2.001 0.050; C 1.615 0.107 3.764; C 0.286 -0.336 3.156; C -0.593 0.888 2.912; N 0.456 -1.107 1.935; C 0.848 -2.482 2.186; C 1.572 -3.061 0.981; C -0.344 -3.362 2.558; H 1.469 0.592 4.733; H 2.112 0.814 3.095; H 2.284 -0.742 3.914; H -0.236 -0.950 3.907; H -0.763 1.436 3.840; H -1.580 0.599 2.529; H -0.121 1.608 2.225; H 1.552 -2.515 3.031; H 1.848 -4.104 1.147; H 2.483 -2.496 0.770; H 0.941 -3.024 0.087; H -1.023 -3.457 1.706; H -0.908 -2.935 3.390; H -0.025 -4.366 2.850; C -1.352 -1.857 -3.752; C -0.812 -2.157 -2.357; C -1.960 -2.152 -1.354; N 0.196 -1.225 -1.917; C 1.381 -1.105 -2.739; C 2.350 -0.163 -2.035; C 2.076 -2.435 -3.016; H -0.563 -1.901 -4.504; H -1.784 -0.853 -3.781; H -2.123 -2.576 -4.038; H -0.418 -3.188 -2.374; H -2.453 -1.169 -1.330; H -1.624 -2.416 -0.345; H -2.732 -2.873 -1.626; H 1.140 -0.653 -3.716; H 2.693 -0.601 -1.087; H 3.245 0.014 -2.633; H 1.917 0.826 -1.832; H 2.985 -2.278 -3.602; H 1.438 -3.120 -3.576; H 2.352 -2.922 -2.077"}}, {"species": "iPrN=CMe2", "name": "N-isopropyl-2-propanimine", "formula": "C6H13N", "smiles": "CC(C)=NC(C)C", "spin": "singlet"}], "run_times": ["search over shapes, conformers and spins, with the learned potential OrbMol-v2, 3 runs (20 to 64 atoms): 51 to 1,109 s each on 4 vCPUs (AMD EPYC).", "PBE0-D3(BJ) relaxations and vibrations, in the DFT code (64 atoms): 1,716 s on 32 vCPUs (Intel Xeon).", "single points in four functionals, with PBE0's charges and bond orders, in the DFT code, 2 runs (64 atoms): 477 to 753 s each on 32 vCPUs (AMD EPYC).", "PBE0-D3(BJ) relaxations and vibrations, in the DFT code (44 atoms): 1,277 s on 16 vCPUs (AMD EPYC).", "single points in four functionals, with PBE0's charges and bond orders, in the DFT code (44 atoms): 566 s on 16 vCPUs (AMD EPYC).", "PBE0-D3(BJ) relaxations and vibrations, in the DFT code (20 atoms): 37 s on 8 vCPUs (AMD EPYC).", "single points in four functionals, with PBE0's charges and bond orders, in the DFT code (20 atoms): 65 s on 8 vCPUs (AMD EPYC).", "PBE0 single points without and with spin–orbit coupling, in the DFT code, 2 runs (64 atoms): 54 to 87 s each on 32 vCPUs (AMD EPYC).", "PBE0 single points without and with spin–orbit coupling, in the DFT code (44 atoms): 55 s on 16 vCPUs (AMD EPYC).", "PBE0 single points without and with spin–orbit coupling, in the DFT code (20 atoms): 14 s on 4 vCPUs (AMD EPYC).", "search for the saddle point, with the learned potential OrbMol-v2 (64 atoms): 3,909 s on 4 vCPUs (AMD EPYC).", "PBE0-D3(BJ) saddle search and vibrations, in the DFT code (64 atoms): 2,202 s on 32 vCPUs (AMD EPYC)."]}